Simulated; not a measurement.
{"formula": "Ag3VO4", "space_group": "C2/c", "property": "the gap and the moments in a hybrid functional", "method": {"name": "a hybrid functional, starting from the crystal as relaxed in r²SCAN", "program": "dft", "settings": {"hybrid": "PBE0"}, "run_in": "PBE0", "as_run": ["The DFT code calculated the crystal as relaxed in r²SCAN, with no atom moved, in PBE0, which has 25% exact exchange at every range, with the rest of exchange and correlation from PBE."], "in_general": "Bands and any moments are made self-consistent in the hybrid from the ground state's magnetic order, with atoms held and without spin–orbit coupling. The less a crystal screens, the more exact exchange it needs. In our tests against 125 nonmagnetic solids' measured gaps, HSE06 was mostly nearer where PBE0 gave under 5 eV, which averaged 0.5 too wide. PBE0 was nearer above. Beyond 6.5 eV both fell short. The DFT code gives the levels and the moments, and our own scripts find the band edges among them."}, "notes": ["The DFT code calculated the crystal as relaxed in r²SCAN, with no atom moved, in PBE0, which has 25% exact exchange at every range, with the rest of exchange and correlation from PBE."], "values": {"band_gap_by_PBE0_in_eV": 2.77}, "structure": {"cell": {"a": 10.083, "b": 4.986, "c": 10.202, "beta": 115.64}, "sites": [["Ag", "4a", 0, 0, 0], ["Ag", "8f", 0.2378, 0.4528, 0.0945], ["V", "4e", 0, 0.5358, 0.25], ["O", "8f", 0.0931, 0.3329, 0.3979], ["O", "8f", 0.1207, 0.2653, 0.7127]], "relaxed_in": "r²SCAN", "starting_structure": "a measured one from the Crystallography Open Database"}, "notes_on_the_results": {"notes": ["Band gap (PBE0): 2.77 eV, indirect, from a point near k = (0, 0.59, 0) to Γ. The least direct gap is 3.18 eV, at a point near k = (0, 0.3, 0). r²SCAN's own gap is 1.16 eV, from a point near k = (0, 0.59, 0) to a point near k = (0, 0.13, 0), and its least direct gap is 1.47 eV. Here k is in the reciprocal axes of the conventional cell."]}, "run_times": {"this_calculation": ["PBE0 single point with band energies (16 atoms, 64 k-points, bands at 6 k-points): 75 s on 16 vCPUs (Intel Xeon)."]}}